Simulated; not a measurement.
{"formula": "Cu3GaAl2Se6", "space_group": "C2", "property": "band gap's change with temperature", "method": {"name": "the non-adiabatic theory of Allen, Heine and Cardona, with r²SCAN's electrons and harmonic phonons from displaced atoms in a supercell, and a learned potential's thermal expansion", "program": "VASP 6.6.1, with our DFT code for the Born charges, the electronic permittivity and the expansion's effect on the gap; UPET 0.3.1 for the learned potentials; phonopy 4.13.0 to test the phonons; and our own scripts for the force constants, the longest polar waves, Fröhlich's estimate and the expansion", "known_error": "In our tests on tetrahedral group IV, III–V and II–VI semiconductors, 12 slopes near 300 K were typically 12% off measurement, mostly too gentle, and 15 zero-point shifts 40% off (most against the values in Miglio et al., arXiv:2011.12765), mostly too large in size, but other crystals may err far more: in LiH the method missed nearly all of the gap's measured fall from 0 to 300 K."}, "notes": ["Each shift, and each change of the cell, is from the static crystal, whose atoms are at rest. A band edge's shift is positive upward in energy. The edges' wave vectors are the ground state's, and a real or warm crystal may order its valleys otherwise. Excitons, spin–orbit coupling and the phonons' anharmonicity are left out.", "The thermal expansion is by the quasi-harmonic approximation to first order, in the learned potential PET-OMAD, on a structure that the potential relaxed and DFT didn't. Its strains are put on the cell that is given, and DFT gives their effect on the gap.", "Such potentials' expansions are typically 10 to 20% off measurement, and sometimes far more, and they often err on which axis expands more.", "The phonons were calculated in one supercell, of 72 atoms and with one wave vector for its electrons, and interpolated to a mesh of 12×12×6, with a correction for longer polar waves.", "The interpolation has the atoms' dipoles but not their quadrupoles, which overstates the piezoelectric coupling to sound, and can steepen the gap's fall by a few hundredths of a meV/K.", "The real gap of some compounds of Cu widens with warming. If this is such a crystal, even the slope's sign may be wrong. After our tests, and with our DFT code, this method gave PbTe +0.03 meV/K in all and −0.08 at a fixed lattice, against a measured +0.3 to +0.5 (quoted in arXiv:1809.02643).", "Fröhlich's binding, αħω, is what the field of the polar phonons alone would give a carrier at its band edge, and is only for comparison. Its mass is the square of the mean of √m over directions and over the edge's bands, a polar phonon's energy from the edge.", "The gap at 300 K is the ground state's gap plus the shift, so it has that gap's error.", "The remaining notes are on the crystal's structure and ground state.", "r²SCAN puts Cu's and Ag's filled d levels too high, so such a compound's gap is typically 0.6 to 1.1 eV too narrow, and can close."], "structure": {"cell": {"a": 7.919, "b": 11.061, "c": 12.521, "beta": 108.43}, "sites": [["Cu", "2a", 0, 0, 0], ["Cu", "2b", 0, 0.2517, 0.5], ["Cu", "4c", 0.1665, 0.5008, 0.3336], ["Cu", "4c", 0.1666, 0.75, 0.8328], ["Ga", "4c", 0.1668, 0.2505, 0.8337], ["Al", "2a", 0, 0.5005, 0], ["Al", "2b", 0, 0.7507, 0.5], ["Al", "4c", 0.1669, 1.0006, 0.3334], ["Se", "4c", 0.0822, 0.6245, 0.1665], ["Se", "4c", 0.0814, 0.8758, 0.6656], ["Se", "4c", 0.0834, 0.3765, 0.6662], ["Se", "4c", 0.0845, 0.1244, 0.1669], ["Se", "4c", 0.25, 0.3762, 0.0013], ["Se", "4c", 0.2495, 0.626, 0.5011]], "relaxed_in": "r²SCAN", "starting_structure": "a guess, made by putting other elements into another crystal's structure, and relaxing or resizing it with learned potentials"}, "values": {"slope_at_300_K_meV_per_K": -0.3, "zero_point_shift_meV": -70, "shift_at_300_K_meV": -123, "change_from_0_to_300_K_meV": -53, "band_gap_at_300_K_in_r²SCAN_eV": 1.0, "by_vibrations_at_a_fixed_lattice": {"slope_at_300_K_meV_per_K": -0.16, "zero_point_shift_meV": -44, "shift_at_300_K_meV": -75}, "by_thermal_expansion": {"slope_at_300_K_meV_per_K": -0.13, "zero_point_shift_meV": -26, "shift_at_300_K_meV": -48}, "valence_edge_at_a_fixed_lattice": {"at": "Γ", "slope_at_300_K_meV_per_K": 0.0, "zero_point_shift_meV": 18, "shift_at_300_K_meV": 13}, "conduction_edge_at_a_fixed_lattice": {"at": "Γ", "slope_at_300_K_meV_per_K": -0.16, "zero_point_shift_meV": -26, "shift_at_300_K_meV": -62}, "frohlich_coupling": {"hole": 0.42, "electron": 0.2}, "frohlich_binding_meV": {"hole": 15, "electron": 7}, "frohlich_mass_m_e": {"hole": 0.63, "electron": 0.14}, "mean_electronic_permittivity": 7.7, "mean_static_permittivity": 9.7, "mean_polar_phonon_meV": 36, "mean_phonon_meV": 22, "rms_displacement_along_one_axis_pm": {"Al": {"0 K": 5.2, "300 K": 9.6}, "Cu": {"0 K": 5.4, "300 K": 12.9}, "Ga": {"0 K": 4.4, "300 K": 9.8}, "Se": {"0 K": 4.2, "300 K": 9.4}}, "volume_change_in_a_learned_potential_percent": {"0 K": 0.52, "300 K": 0.98}, "axes_change_at_300_K_in_a_learned_potential_percent": {"a": 0.15, "b": 0.63, "c": 0.17}}, "ground_state": {"method": "r²SCAN", "program": "our DFT code", "energy_above_hull_meV_per_atom": 1, "band_gap_eV": 1.12, "magnetic_order": "none"}, "notes_on_the_results": {"notes": ["A second learned potential, PET-MAD, gives its own expansion, likewise of a structure that it relaxed, which moves the gap by −25 meV at 0 K and −49 meV at 300 K, with a slope of −0.135 meV/K.", "Halving that mesh moves the shifts at 0 and 300 K by 8 and 4 meV, and the slope by 0.02 meV/K.", "In VASP's runs for the vibrations, the gap between the wave vectors of the ground state's edges is 1.12 eV before any shift."]}, "run_times": {"this_property": ["Our DFT code, r²SCAN single point, 8 runs (24 atoms): from 18 s (45 k-points) to 29 s (75 k-points) on 16 vCPUs (AMD EPYC), summing to 3.3 min.", "Our DFT code, r²SCAN DFPT permittivity and Born charges with their ground state (24 atoms, 45 k-points, 192-point k-mesh for the density and further k-points of its own for the field's response): 13 min on 16 vCPUs (AMD EPYC).", "The learned potential PET-OMAD, relaxation, and quasi-harmonic phonons in supercells (24-atom unit cell): 2.6 min on 16 vCPUs (AMD EPYC).", "Our DFT code, r²SCAN single point with band energies, 7 runs (24 atoms, bands at 50 k-points): from 31 s (24 k-points) to 38 s (18 k-points) on 16 vCPUs (AMD EPYC), summing to 3.9 min.", "The learned potential PET-MAD, relaxation, and quasi-harmonic phonons in supercells (24-atom unit cell): 4.0 min on 16 vCPUs (AMD EPYC)."]}}